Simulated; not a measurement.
{"formula": "CaFe4O6", "space_group": "Cmcm", "property": "effective masses", "method": {"name": "r²SCAN+U without spin–orbit coupling or phonons, as the bare bands' conductivity masses, averaged over each edge's carriers at 300 K", "program": "The DFT code and BoltzTraP2 26.3.1"}, "notes": ["A carrier's mass is the harmonic mean over directions.", "The distance to the next band is the least at one k-point, among the states within 0.1 eV of the edge.", "The masses are averaged over magnetic domains.", "The moments are held in their order, which a real crystal may have lost at 300 K. Another order, even of nearly the same energy, can halve or double a heavy mass.", "Values are capped at 50 mₑ. A heavier mass is only rough, and the interpolation's noise can make it far too light.", "These masses can depend strongly on the U, and with the same U two codes differed by a quarter in one of our tests. Real carriers in such a crystal may hop as small polarons, which are left out.", "The remaining notes are on the crystal's structure and ground state.", "In our tests on oxides, the gap in r²SCAN with a U missed measured ones by 0.5 eV on average, and was about as often too wide as too narrow.", "r²SCAN+U can choose the wrong magnetic order, or give one to a crystal that really has none."], "caution": "Some of these results are doubtful; see the notes after them.", "values": {"electron_mass_mₑ": 13, "electron_masses_by_direction_mₑ": {"along a": 5.1, "along c": 44, "along b": "over 50"}, "electron_density_of_states_mass_mₑ": 16, "effective_density_of_conduction_states_at_300_K_per_cm3": 1.7e+21, "distance_to_the_next_conduction_band_of_its_spin_eV": 0.0, "hole_mass_mₑ": 36, "hole_masses_by_direction_mₑ": {"along b": 15, "along a": "over 50", "along c": "over 50"}, "hole_density_of_states_mass_mₑ": 24, "effective_density_of_valence_states_at_300_K_per_cm3": 2.9e+21, "distance_to_the_next_valence_band_of_its_spin_eV": 0.0}, "structure": {"cell": {"a": 3.057, "b": 10.132, "c": 15.07}, "sites": [["Ca", "4c", 0, 0.163, 0.25], ["Fe", "8f", 0, 0.0905, 0.633], ["Fe", "8f", 0, 0.3609, 0.5439], ["O", "4a", 0, 0, 0], ["O", "4c", 0, 0.8326, 0.25], ["O", "8f", 0, 0.2888, 0.085], ["O", "8f", 0, 0.4591, 0.657]], "relaxed_in": "r²SCAN+U (U = 2.5 eV on Fe)", "starting_structure": "a measured one from the Crystallography Open Database"}, "ground_state": {"method": "r²SCAN+U", "program": "dft", "energy_above_hull_meV_per_atom": 22, "magnetic_order": "antiferromagnetic"}, "notes_on_the_results": {"notes": ["Electrons: 5.06 mₑ along a, 43.8 along c and 100 along b, with a harmonic mean of 13.0. Their density-of-states mass, with all bands and valleys, is 16.5 mₑ. At the edge's own wavevector, the next band of its spin lies 0.01 eV higher. Among the states within 0.1 eV of the edge, that vertical distance falls to zero.", "Holes: 14.7 mₑ along b, 120 along a and 140 along c, with a harmonic mean of 35.9. Their density-of-states mass, with all bands and valleys, is 24.0 mₑ. Two bands of one spin meet at the edge.", "The magnetic cell is twice as large as the crystal's primitive cell. That folds the bands, so the next band can be the same one, brought from another wavevector.", "The remaining notes are on the crystal's structure and ground state.", "The lowest calculated mixture of competing phases rests on the fitted energy of Fe, with which that metal's compounds are usually off by 0.1 eV for each of its atoms, and seldom by over 0.3. Alloys and other metal-rich compounds of Fe are left out in r²SCAN+U, and one of them might lower the mixture.", "In its magnetic order, a distortion shifts atoms by up to 0.02 Å, which is averaged out in the structure that is given."], "on_the_method": {"known_error": "We have no test on magnets or on bands as narrow as its electrons' and holes', whose masses depend strongly on the functional and the U, and whose real carriers often hop as small polarons."}}, "run_times": {"this_property": ["r²SCAN+U single point with band energies, 7 runs (44 atoms, 80 k-points, spin-polarised): from 31 s (bands at 1 k-point) to 3.1 min (bands at 145 k-points) on 16 vCPUs (AMD EPYC), summing to 15 min.", "BoltzTraP2, band interpolation and Boltzmann transport (44 atoms, 32 bands, 149 irreducible k-points): 7 s on 4 vCPUs (AMD EPYC).", "Together these used 3.9 vCPU-hours."]}}